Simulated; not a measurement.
{"formula": "Al2Se3", "space_group": "Cc", "property": "doping limits", "method": {"name": "r²SCAN+rVV10 supercells of the charged native defects, at one k-point, corrected for their size, and set against HSE06's band edges", "program": "VASP 6.6.1, with our DFT code for the band edges and the permittivity, and pydefect 0.10.1 for the correction", "known_error": "Where two crystals' limits differed by 0.75 eV or more, the one with the lower value had reached the higher measured carrier density in 26 of 26 p-type pairs, mostly against three oxides, and 36 of 47 n-type ones, and in wide gaps the limits can be too hopeful by 0.7 eV or more."}, "notes": ["The limits are from vacancies of Al and Se; interstitial Al and Se; the antisites Se on Al and Al on Se. Net charges are in brackets, with any spin. With its electrons paired, each is taken at its usual charges, or, if it has none, at growing charges of both signs, up to one that is too great for it, and beyond 4 only as far as its ions' full charges lead. Unpaired electrons are tried where one of those states has a level for them. A listed state needn't be the defect's stable one anywhere in the gap, and at a high charge may include carriers that the host traps beside it. The supercell has 50 atoms, and its images lie 10.8 Å apart. There, at one mean-value k-point, away from Γ, VASP relaxed 66 defect structures with PBEsol, and then, with r²SCAN+rVV10, each defect's best at each charge that it held. A relaxation stops, often at its first step in the second functional, once it is predicted to gain under 4 meV more in the first or 8 meV in the second, and that gain is counted. One that runs out of steps may have up to 50 meV left. The size correction (after Kumagai and Oba) uses a static permittivity of 7.6 to 8.9 by axis.", "A limit is the Fermi level at which the first of these native defects costs nothing, and says nothing of whether a dopant dissolves or is shallow.", "The remaining notes are on the crystal's structure and ground state.", "A crystal with this formula and space group has been made, but this one began from another, predicted structure, and needn't have the same arrangement of atoms.", "The gap in r²SCAN+rVV10 is typically 20 to 30% too narrow, by our tests."], "caution": "Some of these results are doubtful; see the notes after them.", "values": {"host_band_gap_eV": 2.97, "p_type_limit_above_valence_band_eV": 0.0, "n_type_limit_below_conduction_band_eV": -0.03, "growth_for_these_limits": "the best for each doping", "are_only_lower_bounds": true}, "structure": {"cell": {"a": 6.68, "b": 11.725, "c": 6.656, "beta": 108.64}, "sites": [["Al", "4a", 0, 0.0847, 0], ["Al", "4a", 0.0314, 0.2525, 0.5026], ["Se", "4a", 0.1352, 0.4152, 0.3644], ["Se", "4a", 0.1457, 0.2542, 0.8877], ["Se", "4a", 0.1586, 0.0792, 0.3837]], "relaxed_in": "r²SCAN+rVV10", "starting_structure": "a calculated one from the Alexandria database"}, "ground_state": {"method": "r²SCAN+rVV10", "program": "our DFT code", "energy_above_hull_meV_per_atom": 5, "magnetic_order": "none"}, "notes_on_the_results": {"notes": ["Aligned by the mean electrostatic potential, HSE06's valence-band top lies 0.35 eV below r²SCAN+rVV10's, and its conduction-band bottom 0.14 eV above r²SCAN+rVV10's, whose gap is 2.48 eV with the supercell's settings. The chemical potentials are bounded by the crystal's competing phases, calculated in our DFT code with r²SCAN+rVV10 at 0 K. Any lower form of its own formula is ignored.", "p-type limit: 0.00 eV, counted from the valence-band top into the gap. With the Fermi level there, interstitial Al (3+) costs nothing. The mean of this limit and that from DD-RSH-CAM's edge is too near zero to tell whether p-type doping is hindered. This is in the growth that favours p-type doping most, with chemical potentials, counted from the elements at 0 K, of −2.48 eV for Al and 0.00 eV for Se, in equilibrium with elemental Se.", "In that growth, with the Fermi level at the valence-band top, the formation energies, in the order in which the donors would pin it, are −0.01 eV for interstitial Al (3+), 1.02 eV for Se on Al (3+), 1.91 eV for Se on Al (4+, spin 1/2), 1.03 eV for the Se vacancy (2+), 1.03 eV for Se on Al (2+, spin 1/2), 1.47 eV for interstitial Al (2+, spin 1/2), 0.78 eV for Se on Al (+), 4.69 eV for Al on Se (5+), 3.45 eV for Al on Se (3+), 4.68 eV for Al on Se (4+, spin 1/2), 3.86 eV for Al on Se (2+, spin 1/2), 2.66 eV for the Se vacancy (+, spin 1/2) and 4.47 eV for Al on Se (+). Where a defect costs more at a greater charge, by these energies it never takes that charge with the Fermi level in the gap. Interstitial Al (3+) has 4 Se at 2.38 to 2.45 Å.", "n-type limit: −0.03 eV, counted from the conduction-band bottom into the gap, and so inside the band. Only with the Fermi level there would the Al vacancy (3−) cost nothing. In a gap this wide, the error in that edge leaves it open whether n-type doping is hindered. This is in the growth that favours n-type doping most, with chemical potentials, counted from the elements at 0 K, of 0.00 eV for Al and −1.65 eV for Se, in equilibrium with elemental Al.", "In that growth, with the Fermi level at the conduction-band bottom, the formation energies, in the order in which the acceptors would pin it, are 0.08 eV for the Al vacancy (3−), 0.61 eV for the Se vacancy (2−), 0.82 eV for the Al vacancy (2−, spin 1/2), 1.30 eV for the Se vacancy (3−, spin 1/2), 1.75 eV for Al on Se (3−), 1.23 eV for Al on Se (2−, spin 1/2), 2.95 eV for Al on Se (4−, spin 1/2), 0.92 eV for Al on Se (−), 1.98 eV for interstitial Se (2−) and 3.06 eV for interstitial Se (−, spin 1/2). Where a defect costs more at a greater charge, by these energies it never takes that charge with the Fermi level in the gap. Around the Al vacancy (3−), its 4 nearest Se (at first 2.31 to 2.44 Å away) move by under 0.05 Å on average.", "HSE06 often falls short in a gap this wide. DD-RSH-CAM, a hybrid whose exact exchange follows the crystal's screening in r²SCAN, puts the band edges 3.5 eV apart, by our DFT code and without spin–orbit coupling. With its edges in place of HSE06's, the same defects would give an n-type limit of 0.22 eV. In our tests on four oxides and nitrides, published n-type limits lay within about 0.2 eV of DD-RSH-CAM's, and three p-type ones between the two hybrids'.", "Al on Se (6+) is left out, since it doesn't hold that charge here, and takes electrons from the valence band or from distant atoms. The Se vacancy (−) is left out, since it gave no energy, so a limit may in truth lie deeper in the gap. Whether a defect holds a charge was tested only in PBEsol or r²SCAN, so a state that is left out might be held with the Fermi level between r²SCAN's band edge and HSE06's. The p-type limit lies beyond r²SCAN's own band edge, so such a state could pin the Fermi level sooner. A hole or an electron in a wide orbital that is made of a band's own states is taken to move with that band's edge from r²SCAN to HSE06. The formation energies above include that change, which is 0.35 eV for Se on Al (4+, spin 1/2), 0.35 eV for Se on Al (2+, spin 1/2) and 0.14 eV for Al on Se (4−, spin 1/2).", "The remaining notes are on the crystal's structure and ground state.", "The crystal lies 5 meV per atom above another structure of this formula, one built by analogy with a form of GaCrSe₃, in space group Pnma."]}, "run_times": {"this_property": ["Our DFT code, r²SCAN single point, 2 runs (10 atoms): 12 s (36 k-points) and 28 s (180 k-points) on 4 vCPUs (AMD EPYC).", "Our DFT code, r²SCAN single point with band energies (10 atoms, 36 k-points, bands at 97 k-points): 10 s on 16 vCPUs (AMD EPYC).", "Our DFT code, r²SCAN single point with band energies, 2 runs (10 atoms): 12 s (36 k-points, bands at 11 k-points) and 21 s (80 k-points, bands at 4 k-points) on 4 vCPUs.", "Our DFT code, HSE06 single point (10 atoms, 36 k-points): 47 s on 16 vCPUs (Intel Xeon).", "Our DFT code, r²SCAN DFPT Γ-point phonons, permittivity and Born charges with their ground state (10 atoms, 4×4×4 k-mesh, further k-points of its own for the field's response): 72 s on 16 vCPUs (Intel Xeon).", "pydefect, finite-size charge corrections, 90 runs: 2 to 4 s each on 4 vCPUs, summing to 3.8 min.", "Our DFT code, r²SCAN DFPT permittivity and Born charges with their ground state (10 atoms, 4×4×4 k-mesh, further k-points of its own for the field's response): 52 s on 16 vCPUs (Intel Xeon).", "Our DFT code, RPA@r²SCAN dielectric matrix at one q-point with its ground state (10 atoms, 3 k-points, 1,030 empty bands, 150 eV screening cutoff): 31 s on 16 vCPUs (Intel Xeon).", "Our DFT code, DD-RSH-CAM single point (10 atoms, 36 k-points): 65 s on 16 vCPUs (Intel Xeon).", "Its runs, timed or not, include those on the perfect crystal, and any on an element, but not those behind its hull of competing phases."]}}